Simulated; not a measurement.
{"formula": "CdZnSeS", "space_group": "P3m1", "property": "Seebeck coefficient against doping and temperature", "of": {"carriers": "holes"}, "method": {"name": "Boltzmann equation at a constant relaxation time, on r²SCAN's bands with spin–orbit coupling", "program": "The DFT code and BoltzTraP2 26.3.1", "known_error": "In our only tests with gaps over 1 eV in r²SCAN, on three oxides and TiCoSb, whose gaps reach 2.2 eV, it fell short of all 14 measured coefficients, typically by a third."}, "notes": ["BoltzTraP2 interpolated the bands from 107 k-points that symmetry leaves distinct, and misses further points near the edges by about 1 meV.", "Each mass is that of one parabolic band with as many holes and the same conductivity or Seebeck coefficient.", "The values without an axis are for grains of all orientations side by side.", "While one sign of carrier conducts, the coefficient depends on how the relaxation time changes with energy, and not on its length. The second set of values has scattering in proportion to the density of states, which in doped crystals missed measurements by more, nearly always falling short, and sometimes had the wrong sign.", "Doping only moves the Fermi level in the static crystal's bands, which is crude at 10²¹ per cm³. Phonon drag and polarons are left out, and whether the crystal can be so doped or so heated isn't calculated.", "The remaining notes are on the crystal's structure and ground state.", "The gap in r²SCAN is typically 20 to 30% too narrow, by our tests."], "caution": "Some of these results are doubtful; see the notes after them.", "values": {"net_doping_per_cm3": [1e+18, 1e+19, 1e+20, 1e+21], "seebeck_coefficient_microvolt_per_K": {"300 K": [443, 253, 111, 49], "600 K": [575, 380, 205, 92], "900 K": [639, 460, 273, 127]}, "seebeck_coefficient_with_scattering_by_density_of_states_microvolt_per_K": {"300 K": [362, 173, 37, 27], "600 K": [477, 282, 111, 52], "900 K": [325, 355, 176, 76]}, "seebeck_coefficient_by_axis_microvolt_per_K": {"a": {"300 K": [442, 252, 110, 50], "600 K": [574, 379, 205, 93], "900 K": [644, 460, 274, 128]}, "c": {"300 K": [463, 272, 120, 44], "600 K": [585, 389, 209, 81], "900 K": [567, 458, 270, 115]}}, "conductivity_over_relaxation_time_1e18_per_ohm_m_s": {"300 K": [0.045, 0.43, 3.2, 21], "600 K": [0.031, 0.31, 2.7, 21], "900 K": [0.026, 0.26, 2.5, 21]}, "conductivity_over_relaxation_time_by_axis_1e18_per_ohm_m_s": {"a": {"300 K": [0.064, 0.61, 4.4, 29], "600 K": [0.044, 0.43, 3.8, 30], "900 K": [0.037, 0.36, 3.4, 30]}, "c": {"300 K": [0.0079, 0.077, 0.66, 4.5], "600 K": [0.0062, 0.062, 0.57, 4.3], "900 K": [0.0056, 0.053, 0.51, 4.2]}}, "undoped_seebeck_coefficient_microvolt_per_K": {"600 K": -621, "900 K": -435}, "undoped_seebeck_coefficient_with_scattering_by_density_of_states_microvolt_per_K": {"600 K": -873, "900 K": -588}, "undoped_seebeck_coefficient_by_axis_microvolt_per_K": {"a": {"600 K": -508, "900 K": -356}, "c": {"600 K": -884, "900 K": -614}}, "undoped_conductivity_over_relaxation_time_1e18_per_ohm_m_s": {"600 K": 0.00015, "900 K": 0.008}, "undoped_conductivity_over_relaxation_time_by_axis_1e18_per_ohm_m_s": {"a": {"600 K": 0.00016, "900 K": 0.0084}, "c": {"600 K": 0.00013, "900 K": 0.0073}}, "undoped_carriers_of_each_sign_per_cm3": {"600 K": 750000000000000.0, "900 K": 4.5e+16}, "fermi_level_below_the_valence_band_top_eV": {"300 K": [-0.07, -0.01, 0.08, 0.28], "600 K": [-0.21, -0.09, 0.04, 0.27], "900 K": [-0.38, -0.2, -0.01, 0.25]}, "conductivity_mass_in_electron_masses": {"300 K": [0.62, 0.66, 0.89, 1.3], "600 K": [0.9, 0.92, 1.0, 1.3], "900 K": [1.1, 1.1, 1.1, 1.3]}, "seebeck_mass_in_electron_masses": {"300 K": [0.68, 0.7, 0.88, 1.7], "600 K": [0.94, 0.96, 1.1, 1.6], "900 K": [1.2, 1.2, 1.3, 1.6]}, "highest_power_factor_over_relaxation_time_1e10_W_per_m_K2_s": {"300 K": 5.1, "600 K": 18, "900 K": 34}, "doping_at_that_power_factor_per_cm3": {"300 K": 1e+21, "600 K": 1e+21, "900 K": 1e+21}, "seebeck_coefficient_at_that_power_factor_microvolt_per_K": {"300 K": 49, "600 K": 92, "900 K": 127}, "with_a_coefficient_of_at_least_100_microvolt_per_K": {"highest_power_factor_over_relaxation_time_1e10_W_per_m_K2_s": {"300 K": 4.0, "600 K": 17}, "doping_at_that_power_factor_per_cm3": {"300 K": 1e+20, "600 K": 8e+20}, "seebeck_coefficient_at_that_power_factor_microvolt_per_K": {"300 K": 101, "600 K": 101}}, "gap_of_these_bands_eV": 1.03}, "structure": {"cell": {"a": 4.041, "c": 6.775}, "sites": [["Cd", "1a", 0, 0, 0], ["Zn", "1b", "1/3", "2/3", 0.4721], ["Se", "1b", "1/3", "2/3", 0.833], ["S", "1a", 0, 0, 0.3733]], "relaxed_in": "r²SCAN", "starting_structure": "a calculated one from the Materials Project"}, "ground_state": {"method": "r²SCAN", "program": "dft", "energy_above_hull_meV_per_atom": 87, "magnetic_order": "none"}, "notes_on_the_results": {"notes": ["The undoped crystal's own electrons and holes change the coefficient by 10 μV/K or more up to 10¹⁸ per cm³ at 900 K, and the second set's often at heavier doping and lower temperature too. Those values hang on the gap, and on giving electrons and holes the same relaxation time. r²SCAN usually makes a gap too narrow. HSE06 gives these bands a gap of 1.53 eV.", "The bands have a gap of 1.03 eV, against a gap of 1.15 eV without spin–orbit coupling.", "Within 0.3 eV of their top, the valence bands have maxima at Γ (one valley) and at Γ (one valley, 0.21 eV lower).", "The undoped values hang on the gap, and the coefficient above all on the assumption that electrons and holes have the same relaxation time. At 600 and 900 K they hold only for a perfect crystal, since a real one's defects can outnumber so few carriers. At 600 K the coefficient can be tens of μV/K off, since the sums count no state over 18 kT from the Fermi level. At 300 K the gap is too wide for the sums to give them.", "The highest power factor is sought among the dopings of 10¹⁷ to 10²¹ per cm³ that give the coefficient the carriers' own sign, and leave the Fermi level within 0.5 eV of the gap. At 300, 600 and 900 K it is still rising at one of those limits. At 300 and 600 K its coefficient is under 100 μV/K in size, so the carriers' own conduction of heat would leave a poor thermoelectric."]}, "run_times": {"this_property": ["r²SCAN+SOC single point with band energies, 4 runs (4 atoms, 144 k-points): from 16 s (bands at 3 k-points) to 27 s (bands at 29 k-points) on 4 vCPUs (Intel Xeon), summing to 95 s.", "BoltzTraP2, band interpolation and Boltzmann transport (4 atoms, 8 bands, 107 irreducible k-points): 13 s on 4 vCPUs (AMD EPYC).", "BoltzTraP2, band interpolation and search for valleys (4 atoms, 8 bands, 107 irreducible k-points): 20 s on 4 vCPUs (AMD EPYC).", "Together these used 8.5 vCPU-minutes."]}}